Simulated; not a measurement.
{"formula": "Hf5GaSb3", "space_group": "P6_3/mcm", "property": "plasma frequency and Fermi velocity", "method": {"name": "r²SCAN", "program": "The DFT code and BoltzTraP2 26.3.1", "known_error": "In our tests on 28 metals, its plasma frequencies missed the measured ones by 13% in the median and were mostly too high, most of all in the magnets Fe and FeSn, at 1.7 and 2.6 times the measured."}, "notes": ["BoltzTraP2 interpolated the bands from 324 irreducible k-points. The sums over the Fermi surface are at 300 K, without spin–orbit coupling. The plasma frequency is Drude's, unscreened. All electrons are taken to have one mean free path λ, which isn't calculated. Correlations that make electrons heavier are left out."], "structure": {"cell": {"a": 8.583, "c": 5.76}, "sites": [["Hf", "4d", "1/3", "2/3", 0], ["Hf", "6g", 0.2682, 0, 0.25], ["Ga", "2b", 0, 0, 0], ["Sb", "6g", 0.6098, 0, 0.25]], "relaxed_in": "r²SCAN", "starting_structure": "a calculated one from the Materials Cloud three-dimensional crystals database, as copied in the data set Massive Atomic Diversity"}, "values": {"plasma_frequency_eV": 2.27, "rms_fermi_velocity_1e5_m_per_s": 3.55, "resistivity_times_mean_free_path_1e-16_ohm_m2": 37.4, "lowest_plasma_frequency_eV": 2.14, "highest_plasma_frequency_eV": 2.5, "resistivity_times_mean_free_path_along_best_axis_1e-16_ohm_m2": 32.9, "resistivity_times_mean_free_path_along_worst_axis_1e-16_ohm_m2": 40.2}, "ground_state": {"method": "r²SCAN", "program": "dft", "energy_above_hull_meV_per_atom": 0, "magnetic_order": "none"}, "notes_on_the_results": {"notes": ["The plasma frequency is 2.14 eV in the ab plane and 2.50 along c, with a root mean square of 2.27. On their own k-mesh, these sums have 0.32 states per eV and atom at the Fermi level.", "The resistivity times λ is 40.2 × 10⁻¹⁶ Ω m² in the ab plane and 32.9 along c, with a harmonic mean of 37.4.", "The remaining notes are on the crystal's structure and ground state.", "Spin–orbit coupling takes the ground state's density of states at the Fermi level from 0.35 to 0.28 per eV per atom."]}, "run_times": {"this_property": ["r²SCAN single point with band energies, 7 runs (18 atoms, 175 k-points): from 19 s (bands at 35 k-points) to 1.7 min (bands at 320 k-points) on 16 vCPUs (AMD EPYC), summing to 6.6 min.", "BoltzTraP2, band interpolation and Boltzmann transport, 4 runs (18 atoms): from 3 s (6 bands, 35 irreducible k-points) to 5 s (6 bands, 324 irreducible k-points) on 4 vCPUs (AMD EPYC), summing to 15 s.", "Together these used 1.8 vCPU-hours."]}}